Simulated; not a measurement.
{"formula": "BiInMoO6", "space_group": "P-31c", "property": "lattice thermal conductivity", "of": {"temperature_K": 300}, "method": {"name": "harmonic phonons by finite displacements in r²SCAN", "program": "Our DFT code for the forces and phonopy 4.13 for the interpolation, with our own scripts for the force constants and sums", "known_error": "In our tests of r²SCAN, 11 of 136 crystals with a measured structure had an imaginary mode, and in 7 crystals whose lowest mode was at 20i to 73i cm⁻¹, VASP's lay within 9 cm⁻¹ of it."}, "notes": ["The vibrations are calculated without spin–orbit coupling, which can shift them with such heavy atoms."], "values": {"conductivity_W_per_m_K": null}, "structure": {"cell": {"a": 5.397, "c": 9.667}, "sites": [["Bi", "2b", 0, 0, 0], ["In", "2c", "1/3", "2/3", 0.25], ["Mo", "2d", "2/3", "1/3", 0.25], ["O", "12i", 0.0316, 0.3798, 0.6376]], "relaxed_in": "r²SCAN", "starting_structure": "a calculated one from the Alexandria database"}, "ground_state": {"method": "r²SCAN", "program": "our DFT code", "energy_above_hull_meV_per_atom": 134, "magnetic_order": "none"}, "notes_on_the_results": {"notes": ["No conductivity was calculated, since the Boltzmann equation needs every phonon to be real.", "There are imaginary modes at 4 of the 4 wavevectors that were calculated. The lowest calculated mode is 125i cm⁻¹ at Γ. It has 41% of its kinetic energy on In, 29% on O, 20% on Bi and 10% on Mo. So the crystal would distort at 0 K, unless zero-point motion prevents it. Heat can make such a structure stable, which harmonic phonons can't show.", "The remaining notes are on the crystal's structure and ground state.", "At its size, the gap in r²SCAN is typically 20 to 40% too narrow, by our tests, and can be under half the real one."]}, "run_times": {"this_property": ["Our DFT code, r²SCAN single point (18 atoms, 144 k-points): 20 s on 4 vCPUs (Intel Xeon).", "Our DFT code, r²SCAN single point, 47 runs: from 13 s (18 atoms, 144 k-points) to 71 s (36 atoms, 72 k-points) on 16 vCPUs, summing to 27 min.", "Our DFT code, r²SCAN DFPT permittivity and Born charges with their ground state (18 atoms, 144 k-points, further k-points of its own for the field's response): 43 s on 16 vCPUs (AMD EPYC).", "phonopy, phonon spectrum and thermal properties from given force constants (18 atoms): 6 s on 4 vCPUs (AMD EPYC).", "phonopy, phonon density of states from given force constants (18 atoms): 3 s on 4 vCPUs (AMD EPYC).", "Together these used 7.3 vCPU-hours."]}}